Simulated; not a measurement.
{"title": "A matched pair for the selective deposition of HfO₂: Hf(NMe₂)₄, with C₆H₆ as the inhibitor, on W(110) and on Si₃N₄", "precursor": "Hf(NMe₂)₄ [tetrakis(dimethylamido)hafnium]", "inhibitor": "C₆H₆ [benzene]", "co-reactant": "H₂O [water]", "series": ["Selective deposition: each precursor, after C₆H₆ [benzene], on two surfaces. The first is bare W(110), and the second is amorphous Si₃N₄ with 4.3 NH₂ and 4.3 NH per nm²", "Selective deposition: Hf(NMe₂)₄ [tetrakis(dimethylamido)hafnium], after each inhibitor, on two surfaces. The first is bare W(110), and the second is amorphous Si₃N₄ with 4.3 NH₂ and 4.3 NH per nm²"], "method": "Plane-wave PAW DFT, on periodic slabs. Learned potentials quenched any glass and proposed the poses and paths, and r²SCAN+rVV10 refined the lowest, so it gives the structures, bond lengths and charges. The other functionals' energies are single points on those structures, with hybrids only where the slab has a gap. A lower pose or path may exist, and only a few sorts of first reaction were searched. On a layer those were up to three sorts at what is left of the surface, and one attack on the inhibitor.", "known_errors": "Such calculations failed our test of whether they predict a measured selectivity. A kinetic rule, which we fixed beforehand, turned their energies into a call of growth on one surface, on the other, or with no selectivity. It was right for 22 of 50 published cases (44%), where always saying “no selectivity” is right for 25. Of the 25 selective cases it got 6 and had 3 backwards, and it called 9 of the other 25 selective. Where all the functionals agreed it was right for 19 of 38. On 24 further cases it got 11, as does that same guess. This tests the slabs, the energies and that rule together, and says nothing of any one energy's accuracy. The simpler comparisons of rates that are given here weren't tested themselves, and neither they nor the methods' agreement should be read as a forecast of whether or where a film grows. Each surface is one small, ideal patch, which is taken to stay as it is. A rate is that of the most reactive site that was found, however scarce, so a face with few such sites can seem as reactive as one with many. Steps, grain boundaries, dirt, later reactions, the precursor's decomposition in the gas and the growth of nuclei are left out, so a ratio of first steps' rates isn't a film's selectivity. This method's transition states missed our check against measurements: r²SCAN+rVV10 put 18 of 19, mostly of small molecules on silicon and metals, lower against the gas than experiments do, and was off by 0.38 eV on average (76% of their mean size, or 3.7 decades in a rate at 250 °C), and rev-vdW-DF2 by 0.30 eV (59%). A second check judged r²SCAN+rVV10's mean errors by pass marks that we fixed beforehand. Its measurements are mostly of small molecules, and its desorptions mostly of weakly bound ones, near 200 K. The 55 free-energy barriers to desorption from metals were 22% off, mostly too high, which passes, but is no better than guessing one value for all (rev-vdW-DF2 was 30% off, mostly too low, and misses). Without Au and Ag r²SCAN+rVV10's error is 32%, which would miss. The 31 on bare oxides and graphite were 18% off, which passes (rev-vdW-DF2 was 29% off, and misses). The 20 prefactors of desorption were 1.5 decades off, mostly too high, which only just passes, but is no better than guessing one value for all. The 16 free-energy barriers to a first reaction on metals were 26% off, mostly too low, which misses (rev-vdW-DF2 was 26% off, mostly too low, and misses). The 14 free-energy barriers to a layer's decomposition on metals were 51% off, mostly too high, which misses, and is no better than guessing one value for all (rev-vdW-DF2 was 50% off, and misses). The worst was four times too high, in a perfect layer that left its fragments no free site, and 3 more layers gave no value. The 10 chances that a precursor reacts at a collision were 4.2 decades off, too high in 8, which misses, and is no better than guessing one value for all (rev-vdW-DF2 was 4.0 decades off, too high in 8, and misses). About half of those references are our estimates from the dose that saturates a face, whereas the calculation is for its best site. The 12 chances that H₂ or CH₄ reacts at a collision with a metal were 1.6 decades off, too high in 12, which passes (rev-vdW-DF2 was 1.0 decades off, too high in 10, and passes). The 43 full layers' densities were 27% off, which misses. On metals the outcome was right for 42 of 43 molecules that react on heating, and 18 of 27 that leave whole, which misses. Another 5 of its slowest cases hadn't ended. No rate was checked for a precursor of Mo, Ru or Hf, on a native oxide, or for any precursor on a layer. The Si₃N₄ slab isn't in its lowest form. The values here count from the slab as it was prepared, unless they say otherwise.", "definitions": "Energies are electronic ones, in eV, with no zero-point term. A binding energy, a top and a reaction energy count from the surface and the molecule apart, and are negative where they lie lower. A reaction's top is its highest saddle, or what stands in for one, and its products may lie higher still. Its barrier is that top above the whole molecule's bound state, as it's given. No barrier was searched between that state and the gas or a path's start, so the desorption barrier is taken as the binding's size. A reaction's values are those of the site where its path was followed, and its product may lie lower at another. A table of the fastest reaction's rates takes each method's own fastest at each temperature. But on a layer each reaction's way in from the gas was followed too, and gives the top where it's the harder step. A layer's loss counts from the intact layer, with any co-reactant apart. It's that of one of the better-held molecules, so a weaker one may go sooner, and the last ones later. A method that has no value for it is given r²SCAN+rVV10's in the fates. Those and the uptakes are a freshly dosed layer's, before any co-reactant. A star marks what is bound to the surface, and ·H a molecule or ligand that has taken up a hydrogen.", "rates": {"about": "Rates are by transition-state theory, from each named method's energies on r²SCAN+rVV10's structures, with a value for each temperature. The spread is the range of the methods' logarithms. rev-vdW-DF2 and optB88-vdW are close kin, so their agreement shows little. Gases are ideal, with their translation, rigid rotation, symmetry number and spin. Calculated vibrations are r²SCAN+rVV10's harmonic ones, of the whole molecule and of the surface's light atoms that it engages. A small imaginary one counts as real, and any under 50 cm⁻¹ is raised to that. Estimated vibrations come from a rule of ours, which turns a gas's rigid motions into soft vibrations and is fitted to calculated ones, so their prefactors are only typical ones. On 919 calculated states, most of them outside that fit, it misses the free energy's thermal part by 12% on average (about 13-fold in a rate at 280 °C), and by far more with bulky ligands, so it's shifted to match a like calculated state where there is one. For a bulky precursor that is bonded or reacting on an insulator's layer, that shift instead comes from fits of ours to how tightly its structure is held, made on about 4,000 calculated states. With each face left out in turn, they miss those states' thermal part by 5% on average (about threefold in a rate at 250 °C). They're less sure in the most crowded states, and at a top that is no saddle. On a conductor's layer the same fits are used, and are less sure, since they were made on insulators. They're corrected there by half of their mean miss on the clean face, for that precursor or else for others. Every site is taken to cover 0.2 nm², to match the calculated one, to ignore its neighbours and to trap each molecule that strikes it while it's empty. Desorption follows from that by detailed balance. “At once” marks a constant over kT/h, about 10¹³ s⁻¹, where this theory fails and no spread is given. A reaction's rate is how fast an unreacted site is converted for good, if that were its only reaction. A product can fall back until its by-product leaves, or until a further step uses it up, which is assumed to take a second. Only the time that a site spends unreacted is counted, so a rate can exceed that step's. A layer's group that leaves as a molecule counts as lost only once it's in the gas. An H atom that splits off an arriving molecule on a metal is assumed not to return. The rate includes the wait for a molecule, so it can't exceed the collisions, and methods that all reach that limit may still differ on the barrier. Tunnelling, other conformers and a weakly bound molecule's free gliding are left out, so the spread isn't the whole error. These are single steps on an ideal face, and not rates of growth.", "celsius": [150, 250, 350], "pressures_Pa": {"precursor": 10, "inhibitor": 100, "co-reactant": 100}}, "surfaces": {"W(110)": {"is": "bare W(110)", "work_function_eV": {"r²SCAN+rVV10": 4.99}}, "Si₃N₄": {"is": "amorphous Si₃N₄ with 4.3 NH₂ and 4.3 NH per nm²", "note": "This is one patch of 1.2 nm² of one glass, whose sites differ from each other and from other patches'. Its top has tetrahedra that share an edge, which may be unusually reactive.", "slab's_band_edges_from_the_vacuum_eV": {"r²SCAN+rVV10": {"highest_filled": -4.53, "lowest_empty": -0.76}, "HSE06-D3(BJ)": {"highest_filled": -5.15, "lowest_empty": -0.75}}}}, "precursor_on_the_clean_surfaces": {"W(110)": {"cell": "1.13 nm², 64 atoms before the gas, 3×3 k-points and 510 eV", "whole_molecule": {"held_by": "3 bonds between its Hf and the face's W and 3 bonds between its N and the face's W", "shortest_distances_Å": {"its Hf to the face's W": 2.97, "its N to the face's W": 2.3}, "its_most_stretched_bond": "Hf–N, by 7%", "bader_charge_of_the_bound_molecule_e": -0.37, "binding_energy_eV": {"r²SCAN+rVV10": -4.02, "rev-vdW-DF2": -3.41, "optB88-vdW": -3.36, "spread": "0.66 eV (16%)"}, "vibrations": "calculated", "desorption": {"log10_prefactor_per_second_at_250_C": 23.8, "log10_rate_constant_per_second": {"r²SCAN+rVV10": [-23.7, -14.6, -8.5], "rev-vdW-DF2": [-16.6, -8.8, -3.6], "optB88-vdW": [-15.9, -8.3, -3.2], "spread": [7.8, 6.3, 5.3]}}}, "fastest_reaction_by_r²SCAN+rVV10_at_250_C": {"equation": "Hf(NMe₂)₄ → C₈H₂₃HfN₄* + H*, by C–H scission", "sort": "scission of one of its C–H bonds", "lengths_at_its_top_Å": {"C–H, parting": 1.48}, "bader_charge_of_the_gas's_atoms_at_its_end_e": -1.24, "barrier_eV": {"r²SCAN+rVV10": 0.4, "rev-vdW-DF2": 0.37, "optB88-vdW": 0.44, "spread": "0.07 eV (18%)"}, "top_eV": {"r²SCAN+rVV10": -3.62, "rev-vdW-DF2": -3.04, "optB88-vdW": -2.92, "spread": "0.70 eV (19%)"}, "reaction_energy_eV": {"r²SCAN+rVV10": -4.89, "rev-vdW-DF2": -4.13, "optB88-vdW": -3.96, "spread": "0.93 eV (19%)"}, "vibrations": "calculated", "log10_prefactor_per_second_at_250_C": 13.2}, "log10_rate_of_the_fastest_reaction_per_site_per_second": {"r²SCAN+rVV10": [4.1, 4.1, 4.0], "rev-vdW-DF2": [4.1, 4.1, 4.0], "optB88-vdW": [4.1, 4.1, 4.0], "spread": [0.0, 0.0, 0.0]}, "other_reactions": [{"equation": "Hf(NMe₂)₄ → Hf(NMe₂)₃* + NMe₂*", "doubts": ["Some of these results are doubtful; see the notes after them."], "r²SCAN+rVV10": {"reaction_energy_eV": -4.24}, "notes_on_the_results": {"doubts": ["At 250 °C its product mostly falls back.", "One of its bonds parts where no saddle was located, so its saddle is that of another stage."]}}]}, "Si₃N₄": {"cell": "1.16 nm², 105 atoms before the gas, 1×1 k-points and 510 eV", "doubts": ["Some of these results are doubtful; see the notes after them."], "whole_molecule": {"held_by": "1 bond between its N and the face's Si and 2 bonds between its Hf and the face's N", "shortest_distances_Å": {"its N to the face's Si": 1.94, "its Hf to the face's N": 2.43}, "its_most_stretched_bond": "Hf–N, by 20%", "bader_charge_of_the_bound_molecule_e": -0.08, "binding_energy_eV": {"r²SCAN+rVV10": -1.25, "rev-vdW-DF2": -0.98, "optB88-vdW": -1.29, "HSE06-D3(BJ)": -1.34, "ωB97M-V": -1.46, "spread": "0.48 eV (38%)"}, "vibrations": "calculated", "desorption": {"log10_prefactor_per_second_at_250_C": 23.6, "log10_rate_constant_per_second": {"r²SCAN+rVV10": [10.5, 13.0, "at once"], "rev-vdW-DF2": ["at once", "at once", "at once"], "optB88-vdW": [9.9, 12.6, "at once"], "HSE06-D3(BJ)": [9.3, 12.1, "at once"], "ωB97M-V": [7.9, 10.9, 13.0]}}}, "fastest_reaction_by_r²SCAN+rVV10_at_250_C": {"equation": "N–H* + Hf(NMe₂)₄ → N–Hf(NMe₂)₃* + HNMe₂", "doubts": ["Some of these results are doubtful; see the notes after them."], "sort": "exchange of its NMe₂ with the face's N–H", "lengths_at_its_top_Å": {"N–H, parting": 1.32, "H–N, forming": 1.27, "Hf–N, forming": 2.56}, "barrier_eV": {"r²SCAN+rVV10": 0.34, "rev-vdW-DF2": 0.35, "optB88-vdW": 0.35, "HSE06-D3(BJ)": 0.41, "ωB97M-V": 0.47, "spread": "0.13 eV (38%)"}, "top_eV": {"r²SCAN+rVV10": -0.91, "rev-vdW-DF2": -0.63, "optB88-vdW": -0.94, "HSE06-D3(BJ)": -0.93, "ωB97M-V": -0.99, "spread": "0.36 eV (40%)"}, "reaction_energy_with_the_by_product_in_the_gas_eV": {"r²SCAN+rVV10": -0.33, "rev-vdW-DF2": -0.21, "optB88-vdW": -0.4, "HSE06-D3(BJ)": -0.52, "ωB97M-V": -0.39, "spread": "0.31 eV (94%)"}, "the_same_with_the_product_settled_to_a_lower_form_which_the_rates_do_not_use_eV": {"r²SCAN+rVV10": -1.11, "rev-vdW-DF2": -0.92, "optB88-vdW": -1.14, "HSE06-D3(BJ)": -1.28, "ωB97M-V": -1.27, "spread": "0.36 eV (32%)"}, "desorption_barrier_of_the_by_product_eV": {"r²SCAN+rVV10": 0.65, "rev-vdW-DF2": 0.51, "optB88-vdW": 0.64, "HSE06-D3(BJ)": 0.53, "ωB97M-V": 0.73, "spread": "0.22 eV (34%)"}, "vibrations": "calculated", "log10_prefactor_per_second_at_250_C": 13.1, "notes_on_the_results": {"doubts": ["A neighbouring proton served, and at the path's end its group hasn't got the reacting group's own in return.", "On its path the molecule comes near its periodic image, so the values include that contact."]}}, "log10_rate_of_the_fastest_reaction_per_site_per_second": {"r²SCAN+rVV10": [3.3, 1.8, 0.5], "rev-vdW-DF2": [0.6, -0.8, -1.7], "optB88-vdW": [3.8, 2.1, 0.8], "HSE06-D3(BJ)": [3.8, 2.1, 0.7], "ωB97M-V": [3.9, 2.6, 1.1], "spread": [3.3, 3.4, 2.8]}, "other_reactions": [{"equation": "Hf(NMe₂)₄ → HfC₈H₂₄N₄*, with new covalent bonds, with further changes of bonds", "doubts": ["Some of these results are doubtful; see the notes after them."], "r²SCAN+rVV10": {"reaction_energy_eV": -2.14}, "notes_on_the_results": {"doubts": ["Bonds other than its own changed too, and the energies include that.", "Its reaction energy is that of a lower form of the product, to which no way was calculated."]}}], "notes_on_the_results": {"doubts": ["The bound molecule has a bond far longer than in the gas (Hf–N, by 20%), so it's only loosely called whole."]}}}, "inhibitor_on_the_clean_surfaces": {"W(110)": {"cell": "1.13 nm², 64 atoms before the gas, 3×3 k-points and 510 eV", "whole_molecule": {"held_by": "10 bonds between its C and the face's W", "shortest_distances_Å": {"its C to the face's W": 2.18}, "its_most_stretched_bond": "C–C, by 5%", "bader_charge_of_the_bound_molecule_e": -1.08, "binding_energy_eV": {"r²SCAN+rVV10": -2.93, "rev-vdW-DF2": -2.5, "optB88-vdW": -2.24, "spread": "0.69 eV (24%)"}, "vibrations": "calculated", "desorption": {"log10_prefactor_per_second_at_250_C": 17.4, "log10_rate_constant_per_second": {"r²SCAN+rVV10": [-17.9, -11.1, -6.6], "rev-vdW-DF2": [-12.8, -7.0, -3.1], "optB88-vdW": [-9.6, -4.4, -1.0], "spread": [8.3, 6.7, 5.6]}}}, "fastest_reaction_by_r²SCAN+rVV10_at_250_C": {"equation": "C₆H₆ → C₆H₅* + H*, by C–H scission", "doubts": ["Some of these results are doubtful; see the notes after them."], "sort": "scission of one of its C–H bonds", "lengths_at_its_top_Å": {"C–H, parting": 1.67}, "bader_charge_of_the_gas's_atoms_at_its_end_e": -1.75, "barrier_eV": {"r²SCAN+rVV10": 0.91, "rev-vdW-DF2": 0.84, "optB88-vdW": 0.87, "spread": "0.07 eV (8%)"}, "top_eV": {"r²SCAN+rVV10": -2.02, "rev-vdW-DF2": -1.66, "optB88-vdW": -1.37, "spread": "0.65 eV (32%)"}, "reaction_energy_eV": {"r²SCAN+rVV10": -3.08, "rev-vdW-DF2": -2.61, "optB88-vdW": -2.33, "spread": "0.75 eV (24%)"}, "vibrations": "calculated", "log10_prefactor_per_second_at_250_C": 13.5, "notes_on_the_results": {"doubts": ["By r²SCAN+rVV10 at 250 °C its H could return within a second, so its rate holds only if that H is carried off."]}}, "log10_rate_of_the_fastest_reaction_per_site_per_second": {"r²SCAN+rVV10": [4.1, 5.3, 5.4], "rev-vdW-DF2": [4.9, 5.4, 5.4], "optB88-vdW": [4.6, 5.4, 5.4], "spread": [0.8, 0.1, 0.0]}}, "Si₃N₄": {"cell": "1.16 nm², 105 atoms before the gas, 1×1 k-points and 510 eV", "whole_molecule": {"held_by": "no bond or hydrogen bond, going by distances", "shortest_distances_Å": {"its C to the face's H": 2.6}, "bader_charge_of_the_bound_molecule_e": -0.01, "binding_energy_eV": {"r²SCAN+rVV10": -0.53, "rev-vdW-DF2": -0.46, "optB88-vdW": -0.6, "HSE06-D3(BJ)": -0.63, "ωB97M-V": -0.59, "spread": "0.17 eV (32%)"}, "vibrations": "calculated", "desorption": {"log10_prefactor_per_second_at_250_C": 15.0, "log10_rate_constant_per_second": {"r²SCAN+rVV10": [10.0, 10.9, 11.6], "rev-vdW-DF2": [10.8, 11.6, 12.2], "optB88-vdW": [9.1, 10.2, 11.0], "HSE06-D3(BJ)": [8.8, 10.0, 10.8], "ωB97M-V": [9.2, 10.3, 11.1], "spread": [2.0, 1.6, 1.4]}}}, "reactions": "None was found, of the sorts that are searched."}}, "inhibitor_layers": {"W(110)": {"form": "a layer of C₆H₅ from C₆H₆, held by C–W bonds (C₆H₆ → C₆H₅* + ½ H₂)", "molecules_in_the_cell": 4, "molecules_per_nm2": 2.7, "height_Å": 2.9, "bonds_to_the_face": {"C–W": {"for_each_molecule": 9.5, "mean_Å": 2.38}}, "share_of_the_face_hidden_from_above": 0.86, "widest_opening_from_above_Å": 1.7, "widest_opening_with_one_missing_Å": 5.2, "energy_of_adding_the_first_eV": {"r²SCAN+rVV10": -2.03, "rev-vdW-DF2": -1.78, "optB88-vdW": -1.59, "spread": "0.44 eV (22%)"}, "loss_by_H₂O": {"equation": "C₆H₅* + H₂O → C₆H₆ + OH*", "doubts": ["Some of these results are doubtful; see the notes after them."], "top_eV": {"r²SCAN+rVV10": -0.29, "rev-vdW-DF2": -0.19, "optB88-vdW": -0.15, "spread": "0.14 eV (48%)"}, "note": "In r²SCAN+rVV10 its top is crossed far faster than this, and the rate is set by the escape of what leaves.", "reaction_energy_with_the_by_product_adsorbed_eV": {"r²SCAN+rVV10": -0.86, "rev-vdW-DF2": -0.75, "optB88-vdW": -0.78, "spread": "0.11 eV (13%)"}, "reaction_energy_with_the_by_product_in_the_gas_eV": {"r²SCAN+rVV10": 0.58, "rev-vdW-DF2": 0.35, "optB88-vdW": 0.05, "spread": "0.53 eV (91%)"}, "vibrations": "calculated", "log10_rate_per_molecule_per_second": {"r²SCAN+rVV10": [-1.8, -0.3, 0.8], "rev-vdW-DF2": [0.9, 2.0, 2.5], "optB88-vdW": [3.5, 3.1, 2.9], "spread": [5.3, 3.4, 2.1]}, "notes_on_the_results": {"doubts": ["This is of H₂O's binding. The face has rearranged under the bound molecule, in that 5 of its W–C bonds parted. The binding includes that, and no barrier to it was searched for.", "The layer is crowded, in that its weakest molecule gains 0.5 eV less than a lone one in r²SCAN+rVV10. Any one molecule's loss can relieve that, so a fast loss may only thin the layer."]}}}, "Si₃N₄": {"no_layer": "No layer was built, since by r²SCAN+rVV10 the whole molecule leaves within a second even at 100 °C, and no reaction that was found would leave a lasting product within an hour at 1 kPa and up to 400 °C."}}, "precursor_on_a_full_layer": {"W(110)": {"cell": "1.48 nm², with 128 atoms in the slab and its layer, 2×2 k-points and a cutoff of 510 eV", "not_searched": ["No attack on the inhibitor was searched, since none of the usual sorts suits it and this precursor."], "whole_molecule": {"held_by": "no bond or hydrogen bond, going by distances", "shortest_distances_Å": {"its Hf to an inhibitor's C": 3.66}, "height_of_its_Hf_above_the_undisturbed_layer's_highest_heavy_atom_Å": 3.4, "bader_charge_of_the_bound_molecule_e": 0.01, "binding_energy_eV": {"r²SCAN+rVV10": -0.96, "rev-vdW-DF2": -0.79, "optB88-vdW": -1.08, "spread": "0.29 eV (30%)"}, "vibrations": "estimated", "desorption": {"log10_prefactor_per_second_at_250_C": 19.1, "log10_rate_constant_per_second": {"r²SCAN+rVV10": [9.0, 10.9, 12.2], "rev-vdW-DF2": [11.0, 12.6, "at once"], "optB88-vdW": [7.5, 9.8, 11.2], "spread": [3.5, 2.8, null]}}}, "fastest_reaction_by_r²SCAN+rVV10_at_250_C": {"equation": "Hf(NMe₂)₄ → C₈H₂₃HfN₄* + H*, by C–H scission", "doubts": ["Some of these results are doubtful; see the notes after them."], "sort": "scission of one of its C–H bonds", "lengths_at_its_top_Å": {"C–H, parting": 2.36}, "barrier_eV": {"r²SCAN+rVV10": 1.64, "rev-vdW-DF2": 1.54, "optB88-vdW": 1.56, "spread": "0.10 eV (6%)"}, "top_eV": {"r²SCAN+rVV10": 0.68, "rev-vdW-DF2": 0.74, "optB88-vdW": 0.48, "spread": "0.26 eV (38%)"}, "reaction_energy_eV": {"r²SCAN+rVV10": 0.13, "rev-vdW-DF2": 0.3, "optB88-vdW": 0.07, "spread": "0.23 eV (177%)"}, "vibrations": "estimated", "log10_prefactor_per_second_at_250_C": 11.3, "notes_on_the_results": {"doubts": ["By r²SCAN+rVV10 at 250 °C its H could return within a second, so its rate holds only if that H is carried off.", "Its product has a HfC₈H₂₃N₄ with no bond to the face or the layer. Whether that would stay wasn't calculated."]}}, "log10_rate_of_the_fastest_reaction_per_site_per_second": {"r²SCAN+rVV10": [-10.9, -9.6, -8.7], "rev-vdW-DF2": [-11.7, -10.2, -9.2], "optB88-vdW": [-8.5, -7.6, -7.0], "spread": [3.2, 2.6, 2.2]}}}, "precursor_on_a_layer_with_one_molecule_missing": {"W(110)": {"cell": "1.48 nm², with 117 atoms in the slab and its layer, 2×2 k-points and a cutoff of 510 eV", "not_searched": ["No further reaction was searched, since in the learned potential the precursor reacts freely with the face itself."], "whole_molecule": {"held_by": "bonding of its N to the face's W", "shortest_distances_Å": {"its N to the face's W": 2.27}, "height_of_its_Hf_above_the_undisturbed_layer's_highest_heavy_atom_Å": 1.2, "bader_charge_of_the_bound_molecule_e": -0.09, "binding_energy_eV": {"r²SCAN+rVV10": -1.32, "rev-vdW-DF2": -0.9, "optB88-vdW": -1.09, "spread": "0.42 eV (32%)"}, "vibrations": "estimated", "desorption": {"log10_prefactor_per_second_at_250_C": 23.4, "log10_rate_constant_per_second": {"r²SCAN+rVV10": [7.9, 10.9, 12.9], "rev-vdW-DF2": [12.9, "at once", "at once"], "optB88-vdW": [10.6, "at once", "at once"], "spread": [5.0, null, null]}}}, "fastest_reaction_by_r²SCAN+rVV10_at_250_C": {"equation": "Hf(NMe₂)₄ → C₈H₂₃HfN₄* + H*, by C–H scission", "sort": "scission of one of its C–H bonds", "lengths_at_its_top_Å": {"C–H, parting": 1.43}, "barrier_eV": {"r²SCAN+rVV10": 0.63, "rev-vdW-DF2": 0.51, "optB88-vdW": 0.49, "spread": "0.14 eV (22%)"}, "top_eV": {"r²SCAN+rVV10": -0.69, "rev-vdW-DF2": -0.39, "optB88-vdW": -0.6, "spread": "0.30 eV (43%)"}, "reaction_energy_eV": {"r²SCAN+rVV10": -1.97, "rev-vdW-DF2": -1.6, "optB88-vdW": -1.82, "spread": "0.37 eV (19%)"}, "vibrations": "estimated", "log10_prefactor_per_second_at_250_C": 14.1}, "log10_rate_of_the_fastest_reaction_per_site_per_second": {"r²SCAN+rVV10": [3.4, 1.7, 0.6], "rev-vdW-DF2": [-0.2, -1.2, -1.9], "optB88-vdW": [2.4, 0.9, -0.1], "spread": [3.6, 2.9, 2.5]}}}, "comparison": {"about": "These are calculated steps on ideal slabs, and no forecast of whether or where a film grows, even where the methods agree. A rule that we built on such steps called 22 of 50 published cases of selective deposition rightly (44%), where always saying “no selectivity” gets 25. What follows comes from the same states as the rates above. The precursor's uptake is how often an empty site gains it for at least a second. Where the bound molecule stays that long, every collision is assumed to count, less any that a calculated saddle before that state turns back. Otherwise it's the collisions times the chance of its likeliest reaction that leaves its central atom there. It has a range where a product can fall back or carry that atom off, or where the whole molecule, if it ignored its neighbours, would fill most sites but leaves within a second, as the further step that uses that state up takes a second or no time. Where r²SCAN+rVV10 has a by-product leave within that second, its calculated exit is the further step, and gives no range. By our own criterion the inhibitor stays where a lone molecule takes the layer's form within 100 s at 100 Pa, and then can't return to the gas within a second. A form that loses an H to a metal, or an acidic one to a bare metallic nitride's N or a metal's adsorbed O (whose hop to the metal is assumed), stays instead unless it's over 0.2 eV uphill in free energy, with that H adsorbed or gone as H₂ at 0.1 Pa, and always where we lack the H's energy. The layer is then taken to be complete, unless heat removes one of its molecules, or takes one over the top of a scission on a metal (other than a β hydrogen's), within a second, which may only thin it, and the precursor then has no rate. Nor has it where a form that wouldn't last crosses such a top, or loses one of two fragments other than H, sooner than it returns to the gas. Otherwise, where no form stays the surface is taken to be clean, though a few molecules may still break there, and where only another form does, whose layer wasn't calculated, the precursor has no rate. A layer is full by our own cut-off on what a further molecule gains, and a missing molecule's site is as it was before the inhibitor came. Further bonds, cross-links and reactions of a molecule's leftover ligands are left out, and only a few sorts of loss were searched. A form that has given off a by-product is assumed not to return, though on a hydroxylated oxide it might, by taking a neighbouring OH's proton.", "the_inhibitor's_fate": {"W(110)": {"note": "These leave out its decomposition, which has no calculated rate.", "r²SCAN+rVV10": ["stays unless it decomposes", "stays unless it decomposes", "stays unless it decomposes"], "rev-vdW-DF2": ["stays unless it decomposes", "stays unless it decomposes", "stays unless it decomposes"], "optB88-vdW": ["stays unless it decomposes", "stays unless it decomposes", "stays but may not fill its layer"]}, "Si₃N₄": {"r²SCAN+rVV10": ["doesn't stay", "doesn't stay", "doesn't stay"], "rev-vdW-DF2": ["doesn't stay", "doesn't stay", "doesn't stay"], "optB88-vdW": ["doesn't stay", "doesn't stay", "doesn't stay"], "HSE06-D3(BJ)": ["doesn't stay", "doesn't stay", "doesn't stay"], "ωB97M-V": ["doesn't stay", "doesn't stay", "doesn't stay"]}}, "log10_of_the_precursor's_uptake_on_W(110)_over_that_on_Si₃N₄": {"without the inhibitor": {"r²SCAN+rVV10": [0.8, 2.3, 3.5], "rev-vdW-DF2": [3.5, 4.9, 5.8], "optB88-vdW": [0.3, 1.9, 3.3], "spread": [3.2, 3.0, 2.5]}}, "at_250_C": {"the inhibitor": "By r²SCAN+rVV10, on W(110) the inhibitor stays unless it decomposes, and on Si₃N₄ it doesn't stay. On W(110) H₂O removes a better-held molecule of the layer in about 10^0 s (C₆H₅* + H₂O → C₆H₆ + OH*, +0.6 eV), which may only thin it, as it's crowded. What that leaves can differ from the calculated gap. On W(110) no rate is given for the layer's loss by heat.", "without the inhibitor": "By r²SCAN+rVV10, on W(110) the precursor binds by 4.0 eV and stays, and is assumed to be taken up at every collision, which is an upper limit, as any barrier on its way in is left out. On Si₃N₄ the precursor is taken up by reacting (N–H* + Hf(NMe₂)₄ → N–Hf(NMe₂)₃* + HNMe₂), at about 10^2 s⁻¹. Its calculated uptake is at least tenfold faster on W(110) by all 3 methods. It's over 1 s⁻¹ on both by r²SCAN+rVV10 and optB88-vdW."}}, "run_times": {"about": "Measured hours of all the calculations that this pair draws on, most of which other records share. A card is a GPU.", "programs": ["dft", "dft", "PET-MAD-S 1.6.0", "simple-dftd3 1.7"], "r²SCAN+rVV10": {"core_hours": 880.09}, "rev-vdW-DF2": {"core_hours": 96.47}, "optB88-vdW": {"core_hours": 107.18}, "HSE06-D3(BJ)": {"core_hours": 0.17, "card_hours": 0.06}, "ωB97M-V": {"core_hours": 0.42, "card_hours": 0.11}, "searches, and other runs": {"core_hours": 263.63, "card_hours": 0.14}}}